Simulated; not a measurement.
{"formula": "CaAg10Zn2", "space_group": "Fmmm", "property": "optical response and colour of a metal", "method": {"name": "r²SCAN", "program": "dft", "known_error": "In our tests on 21 metals, its reflectance near 633 nm missed the measured one by 4 percentage points in the median, but by 19 to 28 in copper, TiN and AuAl₂, and in an earlier test by 38 in VN."}, "notes": ["The spectrum is that of independent particles, without local fields or spin–orbit coupling. The free electrons' damping isn't calculated, but taken as 0.1 eV. The transitions between bands are smeared by 0.1 eV, and their lifetimes, which would smooth peaks and dips, are left out.", "A reflectance is a flat surface's at normal incidence, and the colour is that of its mirror reflection in daylight. They and ε are means over polarisations. The film is free-standing and has that mean ε, and the sunlight is AM1.5G. The sphere is far smaller than the wavelength, and a value for a range is a mean over photon energy.", "r²SCAN puts the filled d bands of Ag too high, so any transitions from them begin too low, in a true metal by some tenths of an eV.", "The lowest plasmon is taken as the first energy at which ε₁ rises through zero with an ε₂ under 2, or under 5 if that zero is sharp. The strongest peak of energy loss can lie far higher."], "values": {"unscreened_plasma_energy_of_free_electrons_eV": 6.12, "least_unscreened_plasma_energy_over_polarisations_eV": 5.88, "polarisation_of_plasmon_and_onset": "along b", "lowest_plasmon_eV": 7.67, "interband_onset_eV": null, "reflectance_percent": {"450 nm": 80, "550 nm": 85, "633 nm": 86, "650 nm": 86}, "permittivity_at_633_nm": {"ε1": -19, "ε2": 7.2}, "interband_ε2": {"0.5 eV": 112, "0.75 eV": 62, "1 eV": 39, "1.25 eV": 24, "1.5 eV": 14, "2 eV": 6.3, "3 eV": 2.3, "5 eV": 4.2}, "plasmonic_quality_−ε1/ε2_at_633_nm": 2.7, "colour_CIELAB": {"L*": 94, "a*": 0, "b*": 3, "C*": 3}, "sunlight_absorbed_by_an_opaque_piece_percent": 16, "daylight_through_a_10_nm_film_percent": 40, "width_of_hyperbolic_range_eV": 0.0, "absorption_of_a_small_sphere_in_water_um2_per_um3": {"400 to 700 nm": 24, "700 to 1350 nm": 1.8}, "mean_interband_ε2_from_800_to_2500_nm": 44}, "structure": {"cell": {"a": 5.332, "b": 13.354, "c": 13.307}, "sites": [["Ca", "4a", 0, 0, 0], ["Ag", "8e", 0.25, 0.25, 0], ["Ag", "16m", 0, 0.1059, 0.3878], ["Ag", "16m", 0, 0.1724, 0.1784], ["Zn", "8d", 0.25, 0, 0.25]], "relaxed_in": "r²SCAN", "starting_structure": "a calculated one from the Alexandria database"}, "ground_state": {"method": "r²SCAN", "program": "dft", "energy_above_hull_meV_per_atom": 15, "magnetic_order": "none"}, "notes_on_the_results": {"notes": ["The free electrons' plasma energy is 6.12 eV (5.9 along a, 6.5 along b and 5.9 along c). The plasmon is given for light polarised along b, where the crystal conducts best. That polarisation's ε₁ first rises through zero at 3.83 eV, but with an ε₂ of 2.6 that is too damped to count as a plasmon. With such a loss a zero counts only if its width is under a fifth of its energy, and this one's width is 1.44 eV. The lowest zero that is sharp, or has little loss, is the plasmon at 7.67 eV. By axis, the lowest plasmons are: 7.33 eV along a, 7.67 eV (a zero at 3.83 eV is too damped) along b and 7.42 eV along c.", "Up to 8 eV, the mean ε₂ of the transitions between bands has a local peak of 4.7 at 4.6 eV. For light polarised along b, the ε₂ of the transitions between bands is already over 1 at 0.3 eV, the lowest energy that is looked at, so no onset is given. A clear window, in which it stays under 1 just above the plasmon, is looked for only where the plasmon lies under 5 eV.", "At 633 nm, depending on the polarisation, it reflects 88% along a, 87% along b and 83% along c, a contrast of 5 points.", "Between 0.5 and 5 eV, a small sphere of it in water absorbs with its most prominent peak at 3.31 eV, where its cross-section for each volume is 178 μm² per μm³ and ε is −3.4 + 1.6i for the polarisation that absorbs most. The sphere's plasmon needs ε₁ near −3.5 and a small ε₂.", "From 3.83 eV to 4.46 eV, ε₁ is negative for one polarisation and positive for another, and that is the widest of several such stretches. But to count as hyperbolic it has to be larger in size than ε₂ in both, and no such range is 0.05 eV wide. Within that stretch it comes nearest at 4.16 eV, where ε is −0.72 + 4.5i along a, 0.48 + 3.9i along b and −0.62 + 4.1i along c."]}, "run_times": {"this_property": ["r²SCAN single point with independent-particle optics (13 atoms, 256 k-points, 128-point k-mesh for the optics, 189 bands, k·p interpolation between the k-points): 2.7 min on 4 vCPUs (AMD EPYC)."]}}